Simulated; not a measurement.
{"formula": "Cs2ZrO3", "space_group": "Cmcm", "property": "infrared spectrum", "method": {"name": "r²SCAN, from the harmonic vibrations at Γ and the Born charges", "program": "dft", "known_error": "In our tests of r²SCAN on 200 measured infrared and Raman lines of 41 crystals, half of the frequencies were within 1.6% and nine in ten within 7%, soft ones worst, but no intensity was compared with a measurement."}, "notes": ["By symmetry, the optical modes are 5Ag + 6B1g + 3B2g + 4B3g, seen in Raman spectra alone; 4B1u + 5B2u + 4B3u, seen in infrared spectra alone; and 2Au, seen in neither.", "Only a few kinds of bond are examined in naming a mode's motion, so it may also stretch others.", "The lines are at their harmonic, transverse frequencies. Stability away from Γ wasn't calculated. Intensities are areas, averaged over directions and for a mole of the formula as it's written. A relative one has the largest as 100, and is null where symmetry forbids the line. Brackets give the direction of the field that is absorbed. Only the main shares of the kinetic energy are given.", "The remaining notes are on the crystal's structure and ground state.", "The gap in r²SCAN is typically 20 to 30% too narrow, by our tests."], "values": {"infrared_active_lines": 13, "strongest_line_cm-1": 356, "its_intensity_km_per_mol": 1473, "total_intensity_km_per_mol": 3656, "highest_polar_longitudinal_frequency_cm-1": 725, "lines": [{"frequency_cm-1": 45, "symmetry": "B1u (∥ c)", "relative_intensity": 5, "raman_active": false, "kinetic_energy": "O 39%, Zr 32%, Cs 30%"}, {"frequency_cm-1": 48, "symmetry": "B1g", "relative_intensity": null, "raman_active": true, "kinetic_energy": "Cs 83%"}, {"frequency_cm-1": 55, "symmetry": "B2g", "relative_intensity": null, "raman_active": true, "kinetic_energy": "Cs 100%"}, {"frequency_cm-1": 68, "symmetry": "B1g", "relative_intensity": null, "raman_active": true, "kinetic_energy": "Cs 99%"}, {"frequency_cm-1": 70, "symmetry": "Au", "relative_intensity": null, "raman_active": false, "kinetic_energy": "Cs 100%"}, {"frequency_cm-1": 73, "symmetry": "B3u (∥ a)", "relative_intensity": 1, "raman_active": false, "kinetic_energy": "Cs 84%"}, {"frequency_cm-1": 75, "symmetry": "B2u (∥ b)", "relative_intensity": 1, "raman_active": false, "kinetic_energy": "Cs 83%"}, {"frequency_cm-1": 76, "symmetry": "Ag", "relative_intensity": null, "raman_active": true, "kinetic_energy": "Cs 100%"}, {"frequency_cm-1": 86, "symmetry": "B3g", "relative_intensity": null, "raman_active": true, "kinetic_energy": "Cs 98%"}, {"frequency_cm-1": 89, "symmetry": "B1g", "relative_intensity": null, "raman_active": true, "kinetic_energy": "O 67%, Cs 18%, Zr 16%"}, {"frequency_cm-1": 95, "symmetry": "Ag", "relative_intensity": null, "raman_active": true, "kinetic_energy": "Cs 100%"}, {"frequency_cm-1": 104, "symmetry": "B2u (∥ b)", "relative_intensity": 6, "raman_active": false, "kinetic_energy": "Cs 51%, Zr 29%, O 20%"}, {"frequency_cm-1": 105, "symmetry": "B3u (∥ a)", "relative_intensity": 7, "raman_active": false, "kinetic_energy": "Cs 49%, Zr 26%, O 24%"}, {"frequency_cm-1": 115, "symmetry": "B1u (∥ c)", "relative_intensity": 0, "raman_active": false, "kinetic_energy": "O 83%"}, {"frequency_cm-1": 134, "symmetry": "B2g", "relative_intensity": null, "raman_active": true, "kinetic_energy": "O 100%"}, {"frequency_cm-1": 171, "symmetry": "B1g", "relative_intensity": null, "raman_active": true, "kinetic_energy": "Zr 61%, O 38%"}, {"frequency_cm-1": 173, "symmetry": "B3g", "relative_intensity": null, "raman_active": true, "kinetic_energy": "O 89%"}, {"frequency_cm-1": 198, "symmetry": "Ag", "relative_intensity": null, "raman_active": true, "kinetic_energy": "Zr 81%, O 19%"}, {"frequency_cm-1": 212, "symmetry": "B3u (∥ a)", "relative_intensity": 2, "raman_active": false, "kinetic_energy": "O 90%"}, {"frequency_cm-1": 275, "symmetry": "B1g", "relative_intensity": null, "raman_active": true, "kinetic_energy": "O 87%"}, {"frequency_cm-1": 275, "symmetry": "B1u (∥ c)", "relative_intensity": 4, "raman_active": false, "kinetic_energy": "O 89%"}, {"frequency_cm-1": 331, "symmetry": "B3g", "relative_intensity": null, "raman_active": true, "kinetic_energy": "Zr 82%, O 18%"}, {"frequency_cm-1": 332, "symmetry": "B2u (∥ b)", "relative_intensity": 4, "raman_active": false, "kinetic_energy": "O 85%"}, {"frequency_cm-1": 356, "symmetry": "B1u (∥ c)", "relative_intensity": 100, "raman_active": false, "kinetic_energy": "O 78%, Zr 22%", "motion": "stretches Zr–O"}, {"frequency_cm-1": 389, "symmetry": "Au", "relative_intensity": null, "raman_active": false, "kinetic_energy": "O 100%", "motion": "stretches Zr–O"}, {"frequency_cm-1": 422, "symmetry": "B2g", "relative_intensity": null, "raman_active": true, "kinetic_energy": "O 100%", "motion": "stretches Zr–O"}, {"frequency_cm-1": 455, "symmetry": "B1g", "relative_intensity": null, "raman_active": true, "kinetic_energy": "O 96%", "motion": "stretches Zr–O"}, {"frequency_cm-1": 468, "symmetry": "B3u (∥ a)", "relative_intensity": 50, "raman_active": false, "kinetic_energy": "O 69%, Zr 31%", "motion": "stretches Zr–O"}, {"frequency_cm-1": 508, "symmetry": "B3g", "relative_intensity": null, "raman_active": true, "kinetic_energy": "O 91%", "motion": "stretches Zr–O"}, {"frequency_cm-1": 554, "symmetry": "Ag", "relative_intensity": null, "raman_active": true, "kinetic_energy": "O 93%", "motion": "stretches Zr–O"}, {"frequency_cm-1": 594, "symmetry": "B2u (∥ b)", "relative_intensity": 49, "raman_active": false, "kinetic_energy": "O 82%, Zr 18%", "motion": "stretches Zr–O"}, {"frequency_cm-1": 679, "symmetry": "B2u (∥ b)", "relative_intensity": 19, "raman_active": false, "kinetic_energy": "O 96%", "motion": "stretches Zr–O"}, {"frequency_cm-1": 703, "symmetry": "Ag", "relative_intensity": null, "raman_active": true, "kinetic_energy": "O 89%", "motion": "stretches Zr–O"}]}, "structure": {"cell": {"a": 11.35, "b": 7.73, "c": 5.954}, "sites": [["Cs", "8g", 0.1632, 0.1459, 0.25], ["Zr", "4c", 0, 0.5833, 0.25], ["O", "4c", 0, 0.8313, 0.25], ["O", "8e", 0.3824, 0, 0]], "relaxed_in": "r²SCAN", "starting_structure": "a calculated one from the Materials Project"}, "ground_state": {"method": "r²SCAN", "program": "dft", "energy_above_hull_meV_per_atom": 0, "magnetic_order": "none"}, "notes_on_the_results": {"notes": ["The Born charges, as means over directions and each element's atoms, are 1.38 for Cs, 3.86 for Zr and −2.21 for O. A line's dipole needn't follow from the mean Born charges, since their principal values run from 3.12 to 5.08 for Zr and from −3.38 to −1.28 for O."]}, "run_times": {"this_property": ["r²SCAN DFPT Γ-point phonons, permittivity and Born charges with their ground state (12 atoms, 36 k-points, further k-points of its own for the field's response): 18 s on 16 vCPUs (AMD EPYC)."]}}